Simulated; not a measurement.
{"formula": "K3AgPu2S6", "space_group": "C2/m", "property": "electric field gradients and quadrupole couplings", "method": {"name": "r²SCAN+rVV10", "program": "dft", "known_error": "In our tests on 74 crystals, none a known magnet or with a U, 83 quadrupole couplings lay typically 10% from the measured ones, but small ones can be far off, and in four salts with nearly degenerate d orbitals Fe's Mössbauer splittings were mostly 1.6 to 3 times too large."}, "notes": ["The gradients are for atoms at rest. Vzz is the tensor's principal value of largest size. A coupling is the size of eQVzz/h, for the isotope's tabulated quadrupole moment Q (Stone, IAEA, INDC(NDS)-0833, 2021). A site's number counts its element's sites in the structure's order.", "Spin–orbit coupling is left out, which can move the gradients at and beside Pu. In our tests it moved some heavy elements' by next to nothing, and Bi's in Bi₂Se₃ by over half.", "The gradients are those of the magnetic state, whose order, uneven filling of the orbitals or slight distortion can give a site a gradient or an asymmetry that the structure's symmetry forbids. Where it makes a site's atoms differ, the largest is given. An NQR line leaves out the hyperfine field of that order, which would split it.", "The remaining notes are on the crystal's structure and ground state.", "A partly filled 5f shell has several states in r²SCAN, and a calculation can end in one that is up to 0.1 eV per atom above the lowest, with another gap and another ranking of the magnetic orders.", "r²SCAN puts the filled 5f levels of plutonium too high and the empty ones too low, so the real gap may be much wider than r²SCAN's.", "r²SCAN+rVV10 can choose the wrong magnetic order, or give one to a crystal that really has none."], "caution": "The crystal's structure or ground state is in some doubt; see the notes after the results.", "values": {"sites": {"K1": {"Vzz_1e21_V_per_m2": -2.25, "asymmetry": 0.09, "Vzz_axis": "along c", "isotope": "39K", "quadrupole_coupling_size_MHz": 3.28, "highest_NQR_line_MHz": 1.64}, "K2": {"Vzz_1e21_V_per_m2": -2.11, "asymmetry": 0.0, "Vzz_axis": "at 43° to its shortest bond (to S)", "isotope": "39K", "quadrupole_coupling_size_MHz": 3.07, "highest_NQR_line_MHz": 1.54}, "Ag": {"Vzz_1e21_V_per_m2": 2.49, "asymmetry": 0.21}, "Pu": {"Vzz_1e21_V_per_m2": null}, "S1": {"Vzz_1e21_V_per_m2": 2.37, "asymmetry": 0.37, "isotope": "33S", "quadrupole_coupling_size_MHz": 3.98, "highest_NQR_line_MHz": 2.04}, "S2": {"Vzz_1e21_V_per_m2": 1.25, "asymmetry": 0.8, "isotope": "33S", "quadrupole_coupling_size_MHz": 2.09, "highest_NQR_line_MHz": 1.15}}}, "structure": {"cell": {"a": 7.006, "b": 11.98, "c": 7.57, "beta": 107.16}, "sites": [["K", "2a", 0, 0, 0], ["K", "4g", 0, 0.3432, 0], ["Ag", "2d", 0, 0.5, 0.5], ["Pu", "4h", 0, 0.1677, 0.5], ["S", "4i", 0.2188, 0, 0.7004], ["S", "8j", 0.2461, 0.3237, 0.707]], "relaxed_in": "r²SCAN+rVV10", "starting_structure": "a calculated one from the Alexandria database"}, "ground_state": {"method": "r²SCAN+rVV10", "program": "dft", "energy_above_hull_meV_per_atom": 32, "magnetic_order": "ferromagnetic", "kind_of_order_is_decided_in_this_method": false}, "notes_on_the_results": {"notes": ["In 10²¹ V/m², Vzz comes out as −17.6 (asymmetry 0.50) at Pu. That isn't given as a value, since the f shell may be partly filled, and this calculation can't be relied on for which of its orbitals are filled.", "The remaining notes are on the crystal's structure and ground state.", "The ground state's moments on plutonium are the spins alone, without the orbital moments that spin–orbit coupling brings. The real moments on plutonium, and their order, may be quite different, or they may vanish.", "The magnetic order is undecided, since the lowest states are too close to rank with confidence."]}, "run_times": {"this_property": ["r²SCAN+rVV10 single point with electric field gradients (12 atoms, 192 k-points, spin-polarised): 7.0 min on 16 vCPUs (Intel Xeon)."]}}